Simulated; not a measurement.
{"title": "K dissolved in WC", "series": ["Guests in WC, on the W site", "K in conducting carbides, on a metal's site"], "method": "Plane-wave PAW DFT in our DFT code, in a neutral periodic cell of the ideal crystal, of fixed size, at 0 K, with no zero-point energy or spin–orbit coupling. The learned potentials PET-MAD-S 1.6 and PET-OMat-S 1.0 proposed starting structures, and give none of the values. r²SCAN relaxed them with quicker settings: a 2×2×2 k-mesh, a smearing of 0.2 eV, coarser grids, larger cores for a host's late metals, and plane waves that fade out around 390 eV. r²SCAN's energies are single points at those structures, on a 6×6×6 mesh (interpolated from a coarser one) with that cutoff at 390 eV and a search for lower electronic and magnetic states, and are extrapolated from a smearing of 0.1 eV to none. PBEsol, RPBE and optB86b-vdW gave single points on the coarse mesh, with spin only where r²SCAN has moments and with those structures stretched to each one's own lattice, and take r²SCAN's correction for the mesh.", "definitions": "A solution energy is that of putting one guest atom in the crystal, and is positive where that costs energy. The guest comes from body-centred cubic K. A removed host atom goes to a reservoir at either of two limits. Each is where the host meets that pure element (body-centred cubic W; diamond) or, if that comes first, where the other element's vacancies cost nothing. Each method has its own limits, which are named as in r²SCAN. These are outer bounds, which ignore antisites, the host's other compounds and any that the guest would form. A relaxation volume is by how much the defect would swell the crystal at a fixed shape (which the bulk modulus also assumes), from the cell's pressure. The strain energy is roughly what that swelling would take off the solution energy, and hasn't been taken off. A route's highest saddle includes the making of any vacancy, and so is its activation energy in equilibrium, along its easiest direction. Routes and sites that aren't listed aren't compared, and may be lower.", "known_errors": "These solution energies haven't been checked against measurements. In compounds, activation energies were on average 51% off the measured ones, and 9 of 10 were too high. That misses our mark for the values. In tests, a final mesh 1.6 times as dense moved 9 solution energies by 0.03 eV on average (0.9% of their size, and 0.06 eV at most). Cells of twice the size moved 15 solution energies by 0.05 eV on average (1.4% of their size, and 0.19 eV at most). VASP in our DFT code's place moved 9 solution energies by 0.01 eV on average (0.3% of their size, and 0.03 eV at most).", "doubts": ["Some of these results are doubtful; see the notes after them."], "host": {"name": "WC", "structure": "WC type", "space_group": "P-6m2 (187)", "r²SCAN lattice constants, Å": [2.913, 2.913, 2.836], "r²SCAN bulk modulus, GPa": 404, "supercell": "128 sites, at least 11.34 Å from their images", "formation energy, eV per atom": {"r²SCAN": -0.23, "PBEsol": -0.25, "RPBE": -0.2, "optB86b-vdW": -0.25}, "r²SCAN mean Bader charges, e": {"W": 1.49, "C": -1.49}, "r²SCAN chemical potentials, in eV from the pure elements'": {"W-rich": {"W": 0.0, "C": -0.46}, "C-rich": {"W": -0.46, "C": 0.0}}}, "sites": {"on the W site": {"solution energy, eV": {"against pure W": {"r²SCAN": 11.17, "PBEsol": 11.03, "RPBE": 11.05, "optB86b-vdW": 10.66}, "W-rich": {"r²SCAN": 11.17, "PBEsol": 11.03, "RPBE": 11.05, "optB86b-vdW": 10.66}, "C-rich": {"r²SCAN": 10.7, "PBEsol": 10.54, "RPBE": 10.65, "optB86b-vdW": 10.17}}, "agreement": "r²SCAN, PBEsol, RPBE and optB86b-vdW put its value against pure W from 10.66 to 11.17 eV, a spread of 5% of r²SCAN's value.", "in r²SCAN": {"guest's nearest atoms' distances, Å": {"C": [2.4, 2.4, 2.4, 2.4, 2.4, 2.4], "W": [2.84, 2.85, 2.95, 2.95, 2.95, 2.95, 2.96, 2.96]}, "guest's Bader charge, e": 0.55, "guest's Bader volume, Å³": 11.1, "guest's moment, μB": 0.08, "relaxation volume, Å³": 8.5, "those distances in the perfect crystal, Å": {"C": [2.2, 2.2, 2.2, 2.2, 2.2, 2.2], "W": [2.84, 2.84]}, "guest's distance from the site, Å": 0.0, "largest move of a host atom, Å": 0.2, "strain energy of the fixed cell, eV": 0.07, "atoms around the guest (x y z from it, Å)": "C -1.59 -0.92 1.53; C -1.59 -0.92 -1.53; C 0.01 1.84 1.53; C 0.00 1.84 -1.53; C 1.60 -0.92 1.53; C 1.60 -0.92 -1.53; W 0.00 0.00 2.84; W 0.00 0.00 -2.85; W -2.95 -0.03 0.00; W -1.45 2.57 0.00; W -1.50 -2.54 0.00; W 1.45 2.57 0.00; W 1.51 -2.54 0.00; W 2.96 -0.03 0.00"}}}, "compared": {"W-rich": {"each route's highest saddle over the guest on its lowest site, eV": {"by W vacancies": {"r²SCAN": 8.47, "PBEsol": 8.78, "RPBE": 7.88, "optB86b-vdW": 8.51}}}, "C-rich": {"each route's highest saddle over the guest on its lowest site, eV": {"by W vacancies": {"r²SCAN": 8.01, "PBEsol": 8.29, "RPBE": 7.48, "optB86b-vdW": 8.02}}}}, "notes_on_the_results": {"doubts": ["In r²SCAN the guest and a vacancy on the W sites still attract by 0.38 eV when 5.05 Å apart. If that comes from the cell's size, that site's solution, binding and activation energies are off by up to as much.", "The route by W vacancies has doubts, which its own record lists."]}, "run_times": ["r²SCAN relaxation of the perfect supercell, in our DFT code (128 atoms): 47 s on 16 vCPUs (AMD EPYC).", "r²SCAN single points at the full cutoff, on the fine mesh with a search for lower electronic states, and on the coarse mesh, in our DFT code (128 atoms): 577 s on 16 vCPUs (AMD EPYC).", "single points in PBEsol, RPBE, optB86b-vdW, in our DFT code (128 atoms): 96 s on 8 vCPUs (AMD EPYC).", "relaxations of a reference crystal or molecule in each functional, in our DFT code, 8 runs (1 to 8 atoms): 4 to 17 s each on 8 vCPUs (AMD EPYC).", "a search for single sites' forms with the learned potential PET-OMat-S 1.0, which only proposes structures (128 atoms): 67 s on 4 vCPUs (AMD EPYC).", "r²SCAN relaxations of one site, in our DFT code (128 atoms): 85 s on 8 vCPUs (AMD EPYC 9755).", "r²SCAN single points at the full cutoff, on the fine mesh with a search for lower electronic states, and on the coarse mesh, in our DFT code (128 atoms): 66 s on one H100.", "single points in PBEsol, RPBE, optB86b-vdW, in our DFT code (128 atoms): 23 s on one H100."]}